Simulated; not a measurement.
{"formula": "NaAlUO5", "space_group": "C2/c", "property": "electric field gradients and quadrupole couplings", "method": {"name": "r²SCAN", "program": "dft", "known_error": "In our tests on 74 crystals, 83 quadrupole couplings of various elements lay typically 10% from the measured ones, and within 25% four times in five, though small ones can be far off."}, "notes": ["The gradients are for atoms at rest. Vzz is the tensor's principal value of largest size. A coupling is the size of eQVzz/h, for the isotope's tabulated quadrupole moment Q (Stone, IAEA, INDC(NDS)-0833, 2021). A site's number counts its element's sites in the structure's order. The gradients are calculated with harder PAW data than usual, which can change the gradients at elements other than U by about a tenth.", "Spin–orbit coupling is left out, which can move the gradients at and beside U. In our tests it moved some heavy elements' by next to nothing, and Bi's in Bi₂Se₃ by over half.", "The remaining notes are on the crystal's structure and ground state.", "Where empty 5f levels set the gap, that in r²SCAN can be far narrower than a hybrid functional's, and we haven't tested it against measurement.", "With spin–orbit coupling a gap in r²SCAN is usually too narrow, so it needn't be nearer the real one than the gap without."], "caution": "Some of these results are doubtful; see the notes after them.", "structure": {"cell": {"a": 6.983, "b": 9.152, "c": 7.847, "beta": 115.26}, "sites": [["Na", "4e", 0, 0.3373, 0.25], ["Al", "4e", 0, 0.6852, 0.25], ["U", "4a", 0, 0, 0], ["O", "4e", 0, 0.0843, 0.25], ["O", "8f", 0.1038, 0.2013, 0.6277], ["O", "8f", 0.1905, 0.4352, 0.907]], "relaxed_in": "r²SCAN", "starting_structure": "a calculated one from the Alexandria database"}, "values": {"sites": {"Na": {"Vzz_1e21_V_per_m2": 1.65, "asymmetry": 0.53, "isotope": "23Na", "quadrupole_coupling_size_MHz": 4.15, "highest_NQR_line_MHz": 2.17}, "Al": {"Vzz_1e21_V_per_m2": -0.84, "asymmetry": 0.82, "isotope": "27Al", "quadrupole_coupling_size_MHz": 2.98, "highest_NQR_line_MHz": 0.813}, "U": {"Vzz_1e21_V_per_m2": -8.93, "asymmetry": 0.65, "Vzz_axis": "at 39° to its shortest bond (to O)"}, "O1": {"Vzz_1e21_V_per_m2": 2.74, "asymmetry": 0.48, "isotope": "17O", "quadrupole_coupling_size_MHz": 1.7, "highest_NQR_line_MHz": 0.489}, "O2": {"Vzz_1e21_V_per_m2": 2.47, "asymmetry": 0.22, "isotope": "17O", "quadrupole_coupling_size_MHz": 1.53, "highest_NQR_line_MHz": 0.454}, "O3": {"Vzz_1e21_V_per_m2": 2.73, "asymmetry": 0.34, "isotope": "17O", "quadrupole_coupling_size_MHz": 1.69, "highest_NQR_line_MHz": 0.495}}}, "ground_state": {"method": "r²SCAN", "program": "dft", "energy_above_hull_meV_per_atom": 70, "magnetic_order": "none"}, "notes_on_the_results": {"notes": ["Where the asymmetry is near 1, Vzz's sign and axis say little."]}, "run_times": {"this_property": ["r²SCAN single point with electric field gradients (16 atoms, 180 k-points, 800 eV cutoff): 27 s on 16 vCPUs (Intel Xeon)."]}}